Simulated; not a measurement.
{"formula": "Li3CoO3", "space_group": "P-1", "property": "relaxed structure and formation energy", "method": {"name": "r²SCAN+U (U = 2.3 eV on Co)", "program": "dft", "known_error": "On oxides and halides with a U in our tests, it missed measured formation enthalpies by 0.03 eV per atom and volumes by 1% on average. Its competing phases and elements may have used any of our builds. Put on one zero, their energies agreed within 0.13 meV per atom in nine of ten, but about one magnetic run in fifty ended in another state."}, "notes": ["A learned potential took the relaxation's first steps, and DFT finished it. No distortion of lower symmetry was looked for, except any that an order of spins or orbitals brings, so the crystal may be unstable against one.", "The hull is built from a list of measured and predicted phases of these elements, in the same method. Most of those were relaxed by a learned potential and then loosely by DFT, which in a few left the potential's cell as it was.", "The energies of the metals with a U, and of O₂, F₂ and Cl₂, each have a shift that is fitted to measured formation enthalpies.", "A label such as Li1 counts that element's sites, in the structure's order.", "The formation energy is relative to bcc Li, Co's fitted energy and O₂'s fitted energy.", "The relaxed crystal is itself among the listed phases, one from the Materials Project.", "Its gap is called direct or indirect in the zone of the magnetic cell, which is twice as large as the crystal's primitive cell and folds its bands.", "In our tests on oxides, the gap in r²SCAN with a U missed measured ones by 0.5 eV on average, and was about as often too wide as too narrow.", "r²SCAN+U can choose the wrong magnetic order, or give one to a crystal that really has none."], "caution": "Some of these results are doubtful; see the notes after them.", "structure": {"cell": {"a": 5.151, "b": 5.267, "c": 5.635, "alpha": 62.54, "beta": 89.42, "gamma": 88.14}, "sites": [["Li", "2i", 0.0491, 0.2563, 0.5003], ["Li", "2i", 0.3776, 0.0048, 0.2939], ["Li", "2i", 0.3994, 0.5213, 0.6905], ["Co", "2i", 0.161, 0.7062, 0.0001], ["O", "2i", 0.2092, 0.3275, 0.0131], ["O", "2i", 0.252, 0.6299, 0.3378], ["O", "2i", 0.2643, 0.9195, 0.6613]], "relaxed_in": "r²SCAN+U (U = 2.3 eV on Co)", "before_relaxation": {"source": "a calculated one from the Alexandria database", "space_group": "P-1", "cell": {"a": 5.254, "b": 5.422, "c": 5.659, "alpha": 62.18, "beta": 89.53, "gamma": 88.24}, "sites": [["Li", "2i", 0.0508, 0.257, 0.4988], ["Li", "2i", 0.377, 0.0053, 0.291], ["Li", "2i", 0.4027, 0.5234, 0.6939], ["Co", "2i", 0.1569, 0.7035, 0.0006], ["O", "2i", 0.2063, 0.3325, 0.017], ["O", "2i", 0.252, 0.633, 0.3367], ["O", "2i", 0.2651, 0.9196, 0.664]]}}, "values": {"formation_energy_eV_per_atom": -1.763, "energy_above_hull_meV_per_atom": 79, "band_gap_eV": 1.99, "gap_is_direct": false, "least_direct_gap_eV": 2.05, "density_g_per_cm3": 3.13, "volume_Å3_per_atom": 9.68, "magnetic_order": "antiferromagnetic", "kind_of_order_is_decided_in_this_method": true, "net_moment_μB_per_formula_unit": 0.0, "dimensions_of_bonding": 3, "is_polar": false, "nearest_neighbours_Å": {"Co–O": 1.8, "Li–O": 1.9}, "neighbours": {"Li1": "4 O at 1.90 to 2.28 Å [LiO₄, with angles of 84 to 134°; 1 more O at 2.72 Å]", "Li2": "4 O at 1.90 to 2.00 Å [LiO₄, with angles of 92 to 125°]", "Li3": "4 O at 1.90 to 2.12 Å [LiO₄, with angles of 89 to 133°]", "Co": "4 O at 1.80 to 1.97 Å [CoO₄, with angles of 89 to 140°]", "O1": "2 Li at 1.90 Å and 2 Co at 1.93 and 1.97 Å", "O2 and O3": "1 Co at 1.80 to 1.82 Å and 5 Li at 1.90 to 2.28 Å"}, "shortest_distances_of_other_pairs_Å": {"Li–Li": 2.47, "Li–Co": 2.64, "Co–Co": 2.78}, "lowest_mixture_of_other_formulas": [{"formula": "LiCoO2", "space_group": "R-3m", "share_of_atoms": 0.571, "formation_energy_eV_per_atom": -1.699, "structure_is_from": "the Materials Project"}, {"formula": "Li2O", "space_group": "Fm-3m", "share_of_atoms": 0.429, "formation_energy_eV_per_atom": -2.031, "structure_is_from": "the Materials Project"}], "energy_above_that_mixture_meV_per_atom": 79}, "notes_on_the_results": {"notes": ["Through its 4 O, Li1 shares edges with 4 Li, and corners with 8 Li (Li–O–Li 87 to 159°) and 4 Co. Through its 4 O, Li2 shares edges with 3 Li, and corners with 7 Li (Li–O–Li 87 to 158°) and 5 Co. Through its 4 O, Li3 shares edges with 3 Li and 1 Co, and corners with 7 Li (Li–O–Li 88 to 159°) and 3 Co. Through its 4 O, Co shares edges with 1 Li and 1 Co, and corners with 12 Li.", "Another structure of this formula, one from the Materials Project in space group P4_2/mnm, lies 20 meV per atom below the crystal. That structure has a formation energy of −1.783 eV per atom and 9.7 Å³ per atom, and is listed with 28 atoms in its primitive cell. On its own mesh of k-points, that structure's gap is 2.0 eV in r²SCAN+U (a full calculation may find another magnetic order, and a gap that differs by about 1 eV).", "Occupations of the d shells' natural orbitals, out of 1 for each spin, with U = 2.3 eV on Co: Co, majority 1.00 × 3, 0.99, 0.98 and minority 0.99, 0.39, 0.26, 0.22, 0.19.", "The electrons with a U may settle in several states, and this is the lowest that a search found in this cell."]}, "run_times": {"relaxation_and_ground_state": ["The learned potential PET-OMat, first guess at the structure, which DFT may not use (14 atoms): 15 s on 4 vCPUs (Intel Xeon).", "r²SCAN+U single point, 11 runs: from 5 s (14 atoms, 48 k-points, light settings) to 25 s (14 atoms, 72 k-points, spin-polarised) on 4 vCPUs (Intel Xeon), summing to 2.5 min.", "r²SCAN+U single point, 17 runs (spin-polarised): from 7 s (28 atoms, 24 k-points, light settings) to 43 s (28 atoms, 168 k-points) on 16 vCPUs (Intel Xeon), summing to 4.1 min.", "r²SCAN+U search for the lowest filling of the orbitals, 2 runs (spin-polarised, light settings): 14 s (28 atoms, 12 k-points) and 24 s (14 atoms, 3×3×3 k-mesh) on 4 vCPUs (Intel Xeon).", "r²SCAN+U relaxation, 2 runs (spin-polarised, 6 steps): 13 s (14 atoms, 72 k-points) and 1.8 min (28 atoms, 168 k-points) on 16 vCPUs.", "r²SCAN+U single point with band energies, 2 runs (28 atoms, 168 k-points, spin-polarised): 48 s (bands at 37 k-points) and 73 s (bands at 143 k-points) on 16 vCPUs (Intel Xeon).", "Together these used 2.4 vCPU-hours."]}}